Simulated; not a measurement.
{"formula": "NaRuF6", "space_group": "R-3", "property": "Mössbauer parameters", "of": {"nucleus": "99Ru"}, "method": {"name": "r²SCAN", "program": "dft", "known_error": "In our tests its isomer shifts missed 11 measured ones by 0.06 mm/s on average, of a range of 1.9."}, "notes": ["The parameters are for atoms at rest. Velocities are for the γ ray of 89.4 keV. The coupling is eQVzz, for the excited level's tabulated quadrupole moment Q of +231 mb (Stone, IAEA, INDC(NDS)-0833, 2021).", "The hyperfine field rests on the calculated magnetic order, leaves out its orbital and dipolar parts, which can be as large, and isn't given as a value. In our tests on two oxides, with parallel spins, it was 0.9 and 2.9 times the measured one.", "The isomer shift is against Ru metal, from the density at the nucleus by a straight line that is fitted to the measured shifts of 11 sites. Four of those are complex ions, which we calculated in salts of our own choice. We haven't compared this nucleus's calculated couplings with measured ones.", "The gradients are those of the magnetic state, whose order, uneven filling of the orbitals or slight distortion can give a site a gradient or an asymmetry that the structure's symmetry forbids.", "The gradient at Ru depends on how its open d shell is filled, which spin–orbit coupling, left out here, can change. In our tests on four salts of Fe with nearly degenerate d orbitals, the splittings were mostly 1.6 to 3 times too large.", "The remaining notes are on the crystal's structure and ground state.", "r²SCAN can choose the wrong magnetic order, or give one to a crystal that really has none."], "caution": "The crystal's structure or ground state is in some doubt; see the notes after the results.", "values": {"sites": {"Ru": {"isomer_shift_mm_per_s": 0.08, "quadrupole_coupling_mm_per_s": -0.03, "Vzz_1e21_V_per_m2": -0.45, "asymmetry": 0.03, "Vzz_axis": "along c", "contact_hyperfine_field_T": null}}}, "structure": {"cell": {"a": 5.233, "c": 14.731}, "sites": [["Na", "3a", 0, 0, 0], ["Ru", "3b", 0, 0, 0.5], ["F", "18f", -0.0119, 0.2843, 0.4264]], "relaxed_in": "r²SCAN", "starting_structure": "a guess, made by putting other elements into another crystal's structure, and relaxing or resizing it with learned potentials"}, "ground_state": {"method": "r²SCAN", "program": "dft", "energy_above_hull_meV_per_atom": 0, "magnetic_order": "antiferromagnetic"}, "notes_on_the_results": {"notes": ["At Ru the calculation gives a contact hyperfine field of size 57.4 T.", "By Löwdin's projections, Ru's d orbitals hold 5.55 electrons, and dxy + dx²−y² − (dxz + dyz)/2 − dz² is 0.00, with z along the axis of Vzz. These counts move charge from anions to cations, so they compare only between sites with like neighbours, and to about 0.03 electron. A positive imbalance makes Vzz more positive, but uneven p orbitals, which aren't counted, often outweigh it.", "The remaining notes are on the crystal's structure and ground state.", "Without a U, the gap in r²SCAN of a compound with moments on an open d shell can be several times too narrow.", "The ground state leaves out spin–orbit coupling, which is strong on Ru, and can change or remove the moments, and with them the order and any gap."]}, "run_times": {"this_property": ["r²SCAN single point with electric field gradients (16 atoms, 200 k-points, spin-polarised): 25 s on 16 vCPUs (AMD EPYC).", "r²SCAN single point (16 atoms, 200 k-points, spin-polarised): 54 s on 16 vCPUs (Intel Xeon).", "Together these used 21 vCPU-minutes."]}}